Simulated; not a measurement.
{"formula": "La2NiTiO6", "space_group": "P2_1/c", "property": "orbital make-up of the electronic states", "method": {"name": "r²SCAN+U (U = 2.4 eV on Ni and 1.4 eV on Ti), with Löwdin's projections of the states", "program": "our DFT code", "known_error": "In our tests on eleven compounds of Cr to Ni, VASP's U, which acts on other orbitals than our DFT code's, gave the d states 1 to 9 points more of the valence edge, in one made the lowest empty state another band's, and moved the d states' centre up by up to 0.4 eV and the anion's p down by up to 0.6 in the five where those were compared, while another choice of orbitals often changes a share by 10 to 60% of itself."}, "notes": ["Our DFT code projects the states on free atoms' orbitals, made orthogonal by Löwdin's method, and our own script averages over energy, so counts and shares are approximate.", "A shell's centre is the mean energy of the middle 80% of its filled states, over all its element's atoms, and its marks are the means around their 10% and 90% points. Its count includes its share of the bonds, so a formally empty shell has one too.", "What a shell has below the lowest energy that is counted, as in the 2s bands of N, O and F, is left out, so its count can be short.", "Energies are from the valence-band top, and states are counted down to −12 eV. A shell may have gaps between its marks, so its centre is a mean and needn't be a level. Weight in a distant band can pull a mark far out, and the centre too.", "The U lowers the filled states of the shell that it acts on and raises the empty ones, so these figures depend on its size.", "The shares of the highest filled and the lowest empty state are means over any states that are degenerate with them. Those within 0.3 eV can differ, since a flatter band nearby can outweigh that state.", "The rest of the states lies in shells that aren't named, such as most elements' outer s, or in no orbital, as between the atoms. Most metals' empty p shells aren't projected on, so their neighbours' counts and shares take in part of that weight.", "The d shell of La is wide enough to take in part of the neighbours' states, so its weight in the filled states can be too high.", "The f shell of La is empty in the free atom, so its count is mixed in from other states, and its weight in the filled states depends much on the projection.", "r²SCAN puts the empty f levels of La too low, so their share of the lowest empty states can be too high.", "The remaining notes are on the crystal's structure and ground state.", "In our tests on oxides of divalent Mn or Ni, the gap in r²SCAN with a U was mostly too narrow, by up to 1.8 eV.", "r²SCAN+U can choose the wrong magnetic order, or give one to a crystal that really has none."], "values": {"filled_shells": {"La 5d": {"electrons_per_atom": 1.1, "centre_eV": -2.84, "lower_mark_eV": -4.3, "upper_mark_eV": -1.0}, "La 4f": {"electrons_per_atom": 0.2, "centre_eV": -1.84, "lower_mark_eV": -3.7, "upper_mark_eV": -0.6}, "Ni 3d": {"electrons_per_atom": 8.2, "centre_eV": -2.41, "lower_mark_eV": -4.9, "upper_mark_eV": -0.5}, "Ti 3d": {"electrons_per_atom": 1.9, "centre_eV": -3.17, "lower_mark_eV": -4.6, "upper_mark_eV": -1.5}, "O 2p": {"electrons_per_atom": 4.9, "centre_eV": -2.27, "lower_mark_eV": -4.2, "upper_mark_eV": -0.6}}, "shares_within_0.3_eV_of_the_valence_band_top_percent": {"O 2p": 70, "Ni 3d": 22, "Ti 3d": 2, "La 5d": 1, "La 4f": 1, "the rest": 3}, "shares_within_0.3_eV_of_the_conduction_band_bottom_percent": {"Ti 3d": 69, "O 2p": 11, "La 4f": 6, "La 5d": 6, "Ni 3d": 5, "the rest": 2}, "shares_of_the_highest_filled_state_percent": {"O 2p": 68, "Ni 3d": 25, "La 5d": 2, "Ti 3d": 1, "La 4f": 1, "the rest": 3}, "shares_of_the_lowest_empty_state_percent": {"Ti 3d": 71, "La 4f": 10, "O 2p": 8, "La 5d": 6, "Ni 3d": 2, "the rest": 2}}, "structure": {"cell": {"a": 5.552, "b": 5.587, "c": 9.622, "beta": 125.28}, "sites": [["La", "4e", 0.2422, 0.0351, 0.7492], ["Ni", "2a", 0, 0, 0], ["Ti", "2d", 0.5, 0, 0.5], ["O", "4e", 0.181, 0.2068, 0.4596], ["O", "4e", 0.2521, 0.72, 0.4578], ["O", "4e", 0.3349, 0.0174, 0.2571]], "relaxed_in": "r²SCAN+U (U = 2.4 eV on Ni and 1.4 eV on Ti)", "starting_structure": "a calculated one from the Open Quantum Materials Database"}, "ground_state": {"method": "r²SCAN+U", "program": "our DFT code", "energy_above_hull_meV_per_atom": 0, "magnetic_order": "antiferromagnetic"}, "run_times": {"this_property": ["Our DFT code, r²SCAN+U single point with density of states (40 atoms, 45 k-points, 360-point k-mesh for the density of states, spin-polarised): 3.7 min on 16 vCPUs (Intel Xeon)."]}}